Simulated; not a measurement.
{"formula": "Pr3Sb5O12", "space_group": "I-43m", "property": "piezoelectric response", "method": {"name": "r²SCAN, from the Berry phases and stresses of strained cells, the Born charges and the vibrations at Γ, at 0 K", "program": "our DFT code", "known_error": "In our tests of r²SCAN on three crystals like wurtzite, d₃₃ was 2 to 20% from the measured one, and a soft crystal's coefficients, or those whose electrons' and atoms' parts largely cancel, can be much further off; none of those tests used our PAW files with 4f in the core."}, "notes": ["The coefficients are the independent ones of one domain, in Voigt's notation, with x along a and y in the plane of a and b. e is for a held strain, and d for a free crystal. Both change sign in the inverted crystal.", "The values leave out spin–orbit coupling.", "The remaining notes are on the crystal's structure and ground state.", "Pr is calculated as trivalent, with its 4f electrons held in the core, so their moment and levels are left out. Its PAW file is pslibrary's, regenerated with an added f projector that was set by agreement with VASP.", "Pr's filled 4f level can really lie above the anions' bands, and narrow the gap greatly.", "The gap in r²SCAN is usually too narrow, unless a real 4f level lies inside it.", "The ground state's values with spin–orbit coupling are our DFT code's without it, plus the changes that VASP finds in r²SCAN, since our DFT code can't add it with our PAW files that hold 4f electrons in the core."], "values": {"largest_longitudinal_e_C_per_m2": 0.3, "largest_longitudinal_d_pC_per_N": 3.9, "largest_shear_d_pC_per_N": 6.8, "size_of_hydrostatic_d_pC_per_N": 0.0, "largest_longitudinal_g_mV_m_per_N": 21.9, "largest_thickness_coupling_k2_percent": 0.4, "largest_shear_thickness_coupling_k2_percent": 1.0, "largest_clamped_film_e31f_C_per_m2": 0.29, "largest_harvesting_figure_GPa": 0.47, "e_C_per_m2": {"e14": 0.26}, "d_pC_per_N": {"d14": 6.8}, "elastic_constants_GPa": {"C11": 122, "C12": 31.5, "C44": 38.3}}, "structure": {"cell": {"a": 11.112}, "sites": [["Pr", "12d", 0.25, 0.5, 0], ["Sb", "8c", 0.2476, 0.2476, 0.2476], ["Sb", "12e", 0.2797, 0, 0], ["O", "24g", 0.0971, 0.0971, 0.3897], ["O", "24g", 0.138, 0.138, 0.6671]], "relaxed_in": "r²SCAN", "starting_structure": "a measured one from the Crystallography Open Database"}, "ground_state": {"method": "r²SCAN", "program": "our DFT code", "energy_above_hull_meV_per_atom": 0, "magnetic_order_without_4f_moments": "none"}, "notes_on_the_results": {"notes": ["The longitudinal e is largest in size along [111], at +0.30 C/m². Of that, −0.06 comes from the electrons with the atoms held, and +0.36 from the atoms' shifts, to which the vibration at 240 cm⁻¹ (51% O, 33% Pr and 16% Sb, by kinetic energy) gives +0.34.", "A plate's most nearly longitudinal thickness vibration has a coupling k² of up to 0.4%, with the plate's normal along [111]. Along it, the static permittivity with the cell held is 19.9, and the stiffness against stretching is 113 GPa. A shear thickness vibration's k² is up to 1.0%, with the normal along [110]. Its motion is along (x, y, z) = (0.00, 0.00, 1.00), with an e of 0.26 C/m² in size and a stiffness at zero field of 38.3 GPa. The static permittivity along that normal is 19.9.", "In a film that its substrate holds in the plane, the transverse coefficient e₃₁,f, which is the charge on its faces for a stretch in the plane, is up to 0.29 C/m² in size, with the film's normal along (x, y, z) = (0.39, 0.39, 0.84). With that normal, e₃₁,f is −0.29 C/m² for a stretch along (x, y, z) = (0.71, −0.71, 0.00), against −0.05 for one across that. Of the −0.29, +0.06 comes from the electrons with the atoms held, and −0.35 from the atoms' shifts, to which the vibration at 240 cm⁻¹ (51% O, 33% Pr and 16% Sb, by kinetic energy) gives −0.32. The harvesting figure e₃₁,f²/ε is up to 0.47 GPa, with the normal along (x, y, z) = (0.39, 0.39, 0.84), where the film's relative permittivity is 20.0.", "In size, the largest longitudinal d is 3.9 pC/N, along [111]. The largest voltage coefficient g of a plate with electrodes on its faces, which is d over the free crystal's permittivity, both along its normal, is 21.9 mV m/N, along [111]. The largest shear coefficient of any cut is 6.8 pC/N in size, with the field along [001], and the shear in the plane normal to the field. The crystal isn't polar, so an equal pressure on all sides gives no polarisation."]}, "run_times": {"this_property": ["Our DFT code, r²SCAN DFPT Γ-point phonons, permittivity and Born charges with their ground state (40 atoms, 3×3×3 k-mesh, 4×4×4 k-mesh for the field's response in a reduced basis): 15 min on 16 vCPUs (AMD EPYC).", "Our DFT code, r²SCAN single point with Berry-phase polarisation, 3 runs (40 atoms, 3×3×3 k-mesh): 35 to 69 s each on 4 vCPUs (AMD EPYC), summing to 2.8 min.", "Together these used 4.1 vCPU-hours."]}}